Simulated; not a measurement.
{"step": "H in the O vacancy → the vacancy + H on a nearby anion, in a cell of charge +1", "site": "a vacancy of O", "place": "2.5 Å into the amorphous HfO₂ from interface 1, monolayer WSe₂ under amorphous HfO₂", "stack": "amorphous HfO₂ on monolayer WSe₂", "series": ["the reactions of one O vacancy (at O185, a vacancy of O) in a stack of amorphous HfO₂ on monolayer WSe₂, by the reagent", "the step H in the O vacancy → the vacancy + H on a nearby anion, in a cell of charge +1, at the O vacancy of amorphous HfO₂ in a stack of amorphous HfO₂ on monolayer WSe₂, by its depth at interface 1, monolayer WSe₂ under amorphous HfO₂"], "model": "The clean cell has 210 atoms and is 13.2 × 11.4 Å in the plane. It repeats 6 Å of monolayer WSe₂ and 14 Å of amorphous HfO₂, with no vacuum. The periodic stack alternates unstrained monolayer WSe₂ with amorphous HfO₂, whose outermost O atoms are 12 Å apart, across van der Waals gaps. Two Se atoms have weak bonds, of 3.2 and 3.3 Å, to exposed Hf. The oxide's faces have 2.7 hydroxyl groups per nm². The oxide was melted and quenched alone, between flat walls, on the learned potential NEP89, and then annealed on the learned potential PET-MAD, while a restraint kept the film from polarising along the normal. This one was chosen from 8 that r²SCAN+rVV10 relaxed, by their energies, gaps, built-in fields and odd coordinations. r²SCAN+rVV10 aged it by keeping whichever of 126 local disturbances lowered it, and relaxed its atoms and its period. It is one model of many possible local structures.", "method": "Plane-wave PAW DFT in our DFT code, with waves that fade out about a cutoff of 510 eV and end at 561, the one k-point (¼, ¼, ¼) and 0.01 eV of Gaussian smearing. A model of springs sketched routes for this step, with its possible partners and the sides from which they meet. A learned potential followed those, and proposed 4 routes. The meta-GGA r²SCAN took a single point at each one's top, and relaxed the ends of the lowest 1, with all atoms free in a fixed lattice. It ran a climbing-image nudged elastic band of five inner images on 1 of them. The screened hybrid HSE06 then relaxed that route's ends and band again. The values in the double range-separated hybrid HISS are single points on HSE06's structures. In this stack r²SCAN has rVV10 and HSE06 has D3(BJ), and the others have no dispersion. A charge's periodic images are removed by this study's own solution of Komsa and Pasquarello's model for layered dielectrics. A band edge is the bulk's in the same functional, lined up by the potential in its layer. In the model that corrects for periodic images, the sheet has its bulk crystal's permittivities over one layer's spacing, and a further 0.6 Å of vacuum, with smoothed edges, parts it from the insulator on each side. That width was fitted to the far atoms' potentials in 58 charged states of such stacks with glasses, and in five with h-BN. Every functional's start, top and end were solved with a search for lower electronic states. This is one step at one site of one model, and another mechanism can be lower. The energies have no vibrations, tunnelling or temperature.", "known_errors": "Against 10 measured activation energies of H₂'s reaction with dangling bonds and of the H's loss, with zero-point terms, HSE06 was 0.35 eV off on average (16% of their size). That missed our marks, but beat predicting no change between like cases. The others' mean misses were: HISS 0.36 eV (17%), r²SCAN 0.39 eV (18%). At the Si and Ge of a channel, its barriers counted from H₂ in the gas were on average 0.33 eV too low (21%), and its energies to free an H atom 0.48 eV too high (18%). Some of the measured barriers count from H₂ dissolved in the oxide, which could move that first error by 0.1 eV (6%) either way. Those are all in Si, SiGe, SiC or SiO₂, and no other material's, passivant's or step's energy was checked. In 162 cases drawn at random, a wider search from another seed found a top over 0.1 eV lower in r²SCAN for 11, by up to 1.05 eV (65% of its barrier). In 124 cases, VASP's r²SCAN barrier on the same structures differed by 0.01 eV on average (0.9%).", "notes": ["The two paths differ in whether Hf54–O148, Hf65–O178 and Hf68–H211 change, so some of the functionals' spread may come from that."], "conventions": "The reaction energy is the end's less the start's. Each is this route's own local minimum, with the reactants or the products side by side, and their lowest form can lie well under it. Atoms keep their numbers in the clean stack, but for added ones and the site's own H, which follow those, and z runs across the layers. Each near atom is given in one periodic image, so a bond may cross the cell's edge. An IAO charge is an atom's charge in our DFT code's intrinsic atomic orbitals. This thin cell's gap is wider than the bulk's, so it can hold a carrier on atoms that it would leave in a thick layer.", "bonds_in_HSE06": {"broken": ["Hf51–O122", "Hf54–O148", "Hf65–O178", "Hf73–H211", "Hf86–O162", "Hf94–H211"], "formed": ["O162–H211"]}, "barrier_eV": {"HSE06": 2.23, "HISS": 2.4, "r²SCAN": 2.29}, "reverse_barrier_eV": {"HSE06": 0.22, "HISS": 0.35, "r²SCAN": 0.08}, "reaction_energy_eV": {"HSE06": 2.01, "HISS": 2.05, "r²SCAN": 2.21}, "agreement_of_the_functionals": {"spread_of_the_barrier": "0.17 eV, or 8% of HSE06's barrier", "all_give_the_reaction_energy_one_sign": true}, "paths": {"HSE06": {"distance_along_it_angstrom": [0.0, 0.73, 1.4, 2.21, 2.99, 3.78, 4.56], "uncorrected_energy_eV": [0.0, 0.04, 0.46, 2.24, 2.07, 2.05, 2.01], "lengths_angstrom": {"Hf51–O122": [2.32, 2.44, 2.83, 2.93, 2.92, 3.17, 3.27], "Hf54–O148": [2.48, 2.63, 2.65, 2.61, 2.72, 2.78, 2.83], "Hf65–O178": [2.52, 2.95, 2.95, 2.94, 2.98, 3.0, 3.04], "Hf68–H211": [2.14, 2.16, 2.12, 2.11, 2.44, 2.58, 2.41], "Hf73–H211": [2.03, 2.03, 2.04, 2.31, 2.69, 3.22, 3.75], "Hf86–O162": [2.42, 2.58, 2.88, 3.18, 3.16, 3.38, 3.35], "Hf94–H211": [2.27, 2.24, 2.53, 3.13, 3.55, 3.96, 4.41], "O162–H211": [2.63, 2.57, 2.11, 1.18, 0.97, 0.97, 0.97]}}, "r²SCAN": {"distance_along_it_angstrom": [0.0, 0.57, 1.17, 1.85, 2.57, 3.27, 3.94], "uncorrected_energy_eV": [0.0, 0.1, 0.78, 2.29, 2.23, 2.25, 2.21], "lengths_angstrom": {"Hf51–O122": [2.33, 2.57, 2.82, 2.89, 2.87, 3.11, 3.22], "Hf68–H211": [2.13, 2.15, 2.09, 2.12, 2.42, 2.54, 2.44], "Hf73–H211": [2.03, 2.04, 2.08, 2.35, 2.76, 3.26, 3.74], "Hf86–O162": [2.4, 2.61, 2.83, 3.11, 3.08, 3.26, 3.29], "Hf94–H211": [2.29, 2.31, 2.73, 3.22, 3.59, 3.97, 4.41], "O162–H211": [2.64, 2.49, 1.96, 1.16, 0.99, 0.97, 0.98]}}}, "hydrogen's_vibrations_in_r²SCAN": {"moving_atoms_with_all_others_held": ["H211"], "harmonic_modes_per_cm": {"start": [601, 1033, 1494], "top": ["848i", 841, 1534], "end": [459, 1014, 3454]}, "zero_point_energy_to_add_eV": {"barrier": {"H": -0.047, "D": -0.033}, "reverse_barrier": {"H": -0.158, "D": -0.112}, "reaction_energy": {"H": 0.111, "D": 0.079}}}, "rates": {"about": "Estimates as (kT/h) exp(−barrier/kT), with any zero-point term above, and with no entropy or tunnelling. They are for atoms that already lie as at that end, so the supply of a reactant isn't in them. A barrier under 0.15 eV has none, nor has a path with no top between its ends, or an end that is held or that lies over a dip. The isotope ratio is from the harmonic partition functions of the modes above. An error of 0.1 eV is a factor of 18 at 125 °C, and of 6 at 400 °C.", "forward at 125 °C": {"log10_per_second": {"HSE06": -14.7, "HISS": -16.9, "r²SCAN": -15.5}, "spread_in_decades": 2.2, "rate_over_that_with_D_for_every_moving_H": 1.6}, "forward at 400 °C": {"log10_per_second": {"HSE06": -3.2, "HISS": -4.5, "r²SCAN": -3.6}, "spread_in_decades": 1.3, "rate_over_that_with_D_for_every_moving_H": 1.5}, "reverse at 125 °C": {"log10_per_second": {"HISS": 10.5}, "rate_over_that_with_D_for_every_moving_H": 4.3}, "reverse at 400 °C": {"log10_per_second": {"HISS": 11.7}, "rate_over_that_with_D_for_every_moving_H": 2.5}}, "electrons_in_HSE06": {"gap of monolayer WSe₂, eV": 1.75, "start": {"iao_charges": {"H211": -0.36, "Hf73": 1.44, "Hf68": 1.49, "Hf94": 1.48, "O162": -0.8}}, "top": {"iao_charges": {"H211": 0.09, "Hf73": 1.28, "Hf68": 1.37, "Hf94": 1.39, "O162": -0.78}, "localised orbitals over the valence edge of monolayer WSe₂": [{"eV": 0.08, "spin": "both", "filling": 1.0, "largest_shares": {"H211": 0.31, "O162": 0.14, "Hf73": 0.11, "Hf94": 0.09}}]}, "end": {"iao_charges": {"H211": 0.38, "Hf73": 1.27, "Hf68": 1.29, "Hf94": 1.32, "O162": -0.79}, "localised orbitals over the valence edge of monolayer WSe₂": [{"eV": 0.53, "spin": "both", "filling": 1.0, "largest_shares": {"Hf73": 0.23, "Hf68": 0.2, "Hf94": 0.17, "O128": 0.06}}]}}, "ends_in_HSE06": {"start": [{"atom": "H211", "bonds_angstrom": {"Hf73": 2.033, "Hf68": 2.137, "Hf94": 2.273}, "bond_angles_degrees": [101.0, 109.1, 146.3]}, {"atom": "Hf73", "bonds_angstrom": {"O197": 2.02, "H211": 2.033, "O132": 2.046, "O193": 2.047, "O157": 2.068, "O173": 2.077}}, {"atom": "Hf68", "bonds_angstrom": {"O122": 1.983, "O162": 2.065, "O113": 2.08, "O128": 2.11, "H211": 2.137, "O126": 2.188, "O140": 2.54}}, {"atom": "Hf94", "bonds_angstrom": {"O150": 1.921, "O136": 1.976, "O132": 2.029, "O128": 2.058, "H211": 2.273, "Se7": 3.322}}, {"atom": "O162", "bonds_angstrom": {"Hf68": 2.065, "Hf64": 2.072, "Hf86": 2.416}, "bond_angles_degrees": [87.6, 112.9, 156.3]}], "end": [{"atom": "H211", "bonds_angstrom": {"O162": 0.972}}, {"atom": "Hf73", "bonds_angstrom": {"O173": 2.053, "O193": 2.066, "O157": 2.106, "O197": 2.11, "O132": 2.111}}, {"atom": "Hf68", "bonds_angstrom": {"O122": 1.989, "O113": 2.053, "O128": 2.071, "O126": 2.174, "O162": 2.307, "O140": 2.802}}, {"atom": "Hf94", "bonds_angstrom": {"O136": 1.991, "O150": 1.993, "O132": 2.027, "O128": 2.071}, "bond_angles_degrees": [78.2, 95.1, 96.7, 96.8, 122.1, 140.9]}, {"atom": "O162", "bonds_angstrom": {"H211": 0.972, "Hf64": 2.096, "Hf68": 2.307}, "bond_angles_degrees": [84.1, 106.2, 155.2]}]}, "near_atoms_in_HSE06_angstrom": {"start": {"H211": [-0.1, 1.1, 0.19], "O162": [-0.98, -1.38, 0.24], "Hf68": [-2.1, 0.36, 0.38], "Hf73": [1.77, 1.13, 0.98], "O193": [1.99, -0.9, 0.9], "Hf64": [0.65, -2.61, 0.54], "O173": [1.0, 0.4, 2.76], "O128": [-1.99, 2.21, -0.61], "O113": [-1.75, 0.66, 2.41], "Hf94": [-0.15, 3.09, -0.9], "O122": [-3.34, -0.71, -0.73], "O132": [1.76, 2.52, -0.52], "O159": [2.25, -2.35, -0.95], "O141": [0.33, -2.24, 2.63], "O194": [-1.59, -3.68, 1.13], "O188": [0.15, -3.88, -1.04], "H204": [-0.11, -3.58, -1.92], "Hf86": [-3.07, -2.59, 0.13], "O136": [-0.27, 4.17, 0.75], "O126": [-3.99, 1.33, 0.9], "O140": [-3.77, -1.05, 1.68], "Hf57": [-3.65, 3.24, 0.17], "O165": [-2.5, -4.04, -1.22], "Hf91": [-4.41, 0.87, 2.92], "Hf51": [-5.46, -0.51, 0.2], "O148": [4.12, 1.96, 6.4], "Hf54": [2.26, 2.09, 8.03], "O178": [-6.34, -2.09, 7.88], "Hf65": [4.72, -1.21, 8.89]}, "top, those over 0.1 Å from the start": {"H211": [0.0, 0.0, 0.0], "O162": [-0.44, -1.07, 0.22], "O193": [2.11, -0.91, 1.01], "Hf64": [0.76, -2.66, 0.57], "Hf94": [-0.09, 3.01, -0.86], "O122": [-2.89, -0.94, -0.8], "O132": [1.85, 2.56, -0.47], "O194": [-1.51, -3.47, 1.04], "H204": [0.01, -3.6, -1.92], "Hf86": [-3.17, -2.71, 0.03], "O140": [-3.8, -1.11, 1.57], "O165": [-2.48, -4.17, -1.27], "Hf51": [-5.58, -0.56, 0.31], "O178": [-6.17, -2.17, 7.73], "Hf65": [4.57, -1.16, 8.98]}, "end, those over 0.1 Å from the start": {"H211": [-0.73, -1.29, -0.7], "O162": [-0.23, -1.04, 0.1], "Hf68": [-1.89, 0.53, 0.38], "Hf73": [1.65, 1.08, 0.97], "O193": [2.16, -0.93, 1.03], "Hf64": [0.91, -2.73, 0.61], "O128": [-1.98, 2.29, -0.7], "Hf94": [-0.07, 3.08, -0.82], "O122": [-2.56, -0.97, -0.75], "O132": [1.87, 2.56, -0.51], "O159": [2.39, -2.36, -0.93], "O194": [-1.54, -3.46, 1.06], "H204": [0.08, -3.58, -1.93], "Hf86": [-3.16, -2.67, 0.06], "O126": [-3.86, 1.32, 0.87], "O140": [-3.84, -1.1, 1.55], "Hf51": [-5.61, -0.56, 0.33], "O148": [4.35, 1.9, 6.25], "O178": [-6.11, -2.22, 7.7], "Hf65": [4.56, -1.13, 8.98]}}, "run_times": ["r²SCAN relaxation in our DFT code (210 atoms): 117 s on 16 vCPUs (AMD EPYC).", "r²SCAN single point with a search for lower states in our DFT code (210 atoms): 329 s on 32 vCPUs (AMD EPYC).", "sketches of the reaction's routes from a model of springs: 6 s on 2 vCPUs (AMD EPYC).", "searches for saddles and their ends with a learned potential, and not DFT (210 atoms): 20 s on one shared H100.", "r²SCAN single point in our DFT code, 4 runs (210 atoms): 86 to 155 s each on 16 vCPUs (Intel Xeon, Intel Xeon 6975P-C).", "r²SCAN relaxation of a reaction's end in our DFT code, 2 runs (210 atoms): 231 to 455 s each on 16 vCPUs (AMD EPYC, Intel Xeon).", "r²SCAN elastic band in our DFT code (210 atoms): 606 s on 32 vCPUs (Intel Xeon).", "r²SCAN single point with a search for lower states in our DFT code, 3 runs (210 atoms): 30 to 35 s each on one H100.", "HSE06 relaxation in our DFT code (210 atoms): 37 s on one H200.", "HSE06 single point with a search for lower states in our DFT code (210 atoms): 66 s on one H200.", "HSE06 relaxation of a reaction's end in our DFT code, 2 runs (210 atoms): 39 to 53 s each on one H100.", "HSE06 elastic band in our DFT code (210 atoms): 193 s on one H100.", "HSE06 single point with a search for lower states in our DFT code, 3 runs (210 atoms): 66 to 70 s each on one H100.", "HISS single point with a search for lower states in our DFT code, 3 runs (210 atoms): 100 to 126 s each on one H100.", "HISS single point with a search for lower states in our DFT code (210 atoms): 122 s on one H200.", "r²SCAN displacements of hydrogen in our DFT code, 3 runs (210 atoms): 306 to 547 s each on 16 vCPUs (AMD EPYC, Intel Xeon)."]}